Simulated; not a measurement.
{"formula": "Cs3K(O2)3", "space_group": "R-3c", "property": "Bader charges", "method": {"name": "r²SCAN, with Bader's analysis of the density", "program": "our DFT code", "known_error": "In our tests on over 100 crystals, our DFT code's and VASP's mean charges of an element differed by 0.01 e in the median, and by about 0.3 e at most, in perchlorates, where our DFT code's match a calculation with all the electrons."}, "notes": ["A Bader charge is not an oxidation state: in a salt it's usually smaller, and in an alloy it also counts how the atoms share the space.", "Our own script averages the atoms' charges, and gives any maximum of the density on a bond between two like atoms of a non-metal or metalloid to those atoms.", "Electrons between the atoms, as in an electride, count as an atom's unless the density has a maximum there.", "The remaining notes are on the crystal's structure and ground state.", "r²SCAN can give a metal moments that are too large, or that the real one lacks, and can choose the wrong order."], "caution": "The crystal's structure or ground state is in some doubt; see the notes after the results.", "values": {"mean_charges_e": {"Cs": 0.85, "K": 0.86, "O": -0.57}, "mean_basin_volumes_Å3": {"Cs": 33.8, "K": 20.3, "O": 16.1}}, "structure": {"cell": {"a": 13.056, "c": 8.87}, "sites": [["Cs", "18e", 0.4465, 0, 0.25], ["K", "6b", 0, 0, 0], ["O", "36f", 0.0292, 0.1872, 0.3181]], "relaxed_in": "r²SCAN", "starting_structure": "a calculated one from the Alexandria database"}, "ground_state": {"method": "r²SCAN", "program": "our DFT code", "energy_above_hull_meV_per_atom": 36, "magnetic_order": "ferromagnetic", "kind_of_order_is_decided_in_this_method": false}, "notes_on_the_results": {"notes": ["The remaining notes are on the crystal's structure and ground state.", "The magnetic order is undecided, since the lowest states are too close to rank with confidence.", "The crystal's O₂ or O₃ groups have unpaired electrons, which r²SCAN spreads into a band. The superoxides of K, Rb and Cs are really insulators (Kováčik et al., 2012, arXiv:1206.1423), and this crystal may well be one too."]}, "run_times": {"this_property": ["Our DFT code, r²SCAN single point with Bader charges (20 atoms, 6×6×6 k-mesh, spin-polarised): 64 s on 16 vCPUs (Intel Xeon)."]}}